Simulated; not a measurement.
{"formula": "Tl3Ga9O2S13", "space_group": "P-6", "property": "orbital make-up of the electronic states", "method": {"name": "r²SCAN, with Löwdin's projections of the states", "program": "our DFT code", "known_error": "In our tests on 61 crystals, our DFT code and VASP agreed within 0.05 eV on a centre and 1 point on a share nine times in ten, but another choice of orbitals often changes a share by 10 to 60% of itself, and typically moves a centre by 0.1 eV, or by 0.3 for an early metal's d and 0.7 for a metal's p."}, "notes": ["Our DFT code projects the states on free atoms' orbitals, made orthogonal by Löwdin's method, and our own script averages over energy, so counts and shares are approximate.", "A shell's centre is the mean energy of the middle 80% of its filled states, over all its element's atoms, and its marks are the means around their 10% and 90% points. Its count includes its share of the bonds, so a formally empty shell has one too.", "Energies are from the valence-band top, and states are counted down to −12 eV, or −17 for Tl 6s and Ga 4s. A shell may have gaps between its marks, so its centre is a mean and needn't be a level. Weight in a distant band can pull a mark far out, and the centre too.", "The shares of the highest filled and the lowest empty state are means over any states that are degenerate with them. Those within 0.3 eV can differ, since a flatter band nearby can outweigh that state.", "The rest of the states lies in shells that aren't named, such as most elements' outer s, or in no orbital, as between the atoms.", "These states are calculated without spin–orbit coupling, which would split Tl 6p.", "The remaining notes are on the crystal's structure and ground state.", "The gap in r²SCAN is typically 20 to 30% too narrow, by our tests.", "With spin–orbit coupling a gap in r²SCAN is usually too narrow, so it needn't be nearer the real one than the gap without."], "caution": "Some of these results are doubtful; see the notes after them.", "values": {"filled_shells": {"Tl 6s": {"electrons_per_atom": 1.9, "centre_eV": -3.85, "lower_mark_eV": -5.2, "upper_mark_eV": -0.9}, "Tl 6p": {"electrons_per_atom": 0.7, "centre_eV": -2.31, "lower_mark_eV": -6.5, "upper_mark_eV": -0.6}, "Ga 4s": {"electrons_per_atom": 0.9, "centre_eV": -7.3, "lower_mark_eV": -13.1, "upper_mark_eV": -3.7}, "Ga 4p": {"electrons_per_atom": 1.3, "centre_eV": -4.27, "lower_mark_eV": -11.5, "upper_mark_eV": -1.6}, "O 2p": {"electrons_per_atom": 4.9, "centre_eV": -4.17, "lower_mark_eV": -6.7, "upper_mark_eV": -1.6}, "S 3p": {"electrons_per_atom": 4.6, "centre_eV": -2.14, "lower_mark_eV": -5.1, "upper_mark_eV": -0.5}}, "shares_within_0.3_eV_of_the_valence_band_top_percent": {"S 3p": 89, "Tl 6s": 6, "Ga 4p": 1, "Tl 6p": 1, "O 2p": 1, "the rest": 2}, "shares_within_0.3_eV_of_the_conduction_band_bottom_percent": {"Tl 6p": 69, "S 3p": 15, "Ga 4p": 5, "Ga 4s": 2, "Tl 6s": 1, "the rest": 9}, "shares_of_the_highest_filled_state_percent": {"S 3p": 91, "Tl 6s": 6, "Ga 4p": 1, "the rest": 1}, "shares_of_the_lowest_empty_state_percent": {"Tl 6p": 69, "S 3p": 15, "Ga 4p": 6, "Ga 4s": 1, "the rest": 9}}, "structure": {"cell": {"a": 9.643, "c": 7.443}, "sites": [["Tl", "1a", 0, 0, 0], ["Tl", "1b", 0, 0, 0.5], ["Tl", "1c", "1/3", "2/3", 0], ["Ga", "3k", 0.072, 0.4566, 0.5], ["Ga", "6l", 0.4421, 0.2458, 0.2348], ["O", "2i", "2/3", "1/3", 0.2361], ["S", "1d", "1/3", "2/3", 0.5], ["S", "3j", 0.3616, 0.3337, 0], ["S", "3k", 0.3852, 0.3388, 0.5], ["S", "6l", 0.0222, 0.3176, 0.2453]], "relaxed_in": "r²SCAN", "starting_structure": "a calculated one from the Materials Project"}, "ground_state": {"method": "r²SCAN", "program": "our DFT code", "energy_above_hull_meV_per_atom": 7, "magnetic_order": "none"}, "notes_on_the_results": {"notes": ["What a shell has below the lowest energy that is counted, as in the 2s bands of N, O and F, is left out, so its count can be short. That limit may run through a band here, so the marks and centres of Ga 4p may depend on it."]}, "run_times": {"this_property": ["Our DFT code, r²SCAN single point with density of states (27 atoms, 36 k-points, 392-point k-mesh for the density of states): 80 s on 16 vCPUs (AMD EPYC)."]}}